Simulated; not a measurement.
{"formula": "Bi2Te3", "space_group": "P-3m1", "property": "Raman spectrum", "method": {"name": "harmonic modes at Γ, from force constants by displacements in r²SCAN+rVV10, and Born charges and Raman tensors by perturbation theory in r²SCAN, with Placzek's formula for a powder's areas at 532 nm and 300 K, off resonance", "program": "The DFT code, with our own scripts for the modes, their symmetries and their areas", "known_error": "In our tests on 40 insulators, half of 110 measured Raman lines were met within 1.4%, and nine in ten within 7%; the line of largest area was the one that is measured strongest in 8 of 10 crystals (whose spectra we took from memory), and no efficiency was set against a measured one."}, "notes": ["Strongest means of largest area. Widths aren't calculated, and a narrow line may stand taller.", "The vibrations are calculated without spin–orbit coupling, which can shift them with such heavy atoms.", "The remaining notes are on the crystal's structure and ground state.", "The ground state's two gaps alone don't show whether spin–orbit coupling has inverted the bands.", "Without spin–orbit coupling, the gap in r²SCAN+rVV10 of a compound of Pb, Bi or Po can be far wider than the real one, as it is in PbTe and Bi₂Te₃.", "With spin–orbit coupling a gap in r²SCAN+rVV10 is usually too narrow, unless the bands are inverted, so it needn't be nearer the real one than the gap without."], "caution": "Some of these results are doubtful; see the notes after them.", "structure": {"cell": {"a": 4.376, "c": 10.745}, "sites": [["Bi", "2d", "1/3", "2/3", 0.1907], ["Te", "1a", 0, 0, 0], ["Te", "2d", "1/3", "2/3", 0.6492]], "relaxed_in": "r²SCAN+rVV10", "starting_structure": "a calculated one from the Alexandria database"}, "values": {"lines_allowed_by_symmetry": 4, "strongest_line_cm-1": 106, "strongest_line_percent_of_area": 39, "strongest_line_efficiency_1e-9_per_cm_per_sr": 91000, "total_efficiency_1e-9_per_cm_per_sr": 240000, "lines": [{"frequency_cm-1": 39, "symmetry": "Eg", "area_percent_of_strongest": null, "kinetic_energy_and_motion": "Bi 71%, Te 29%"}, {"frequency_cm-1": 63, "symmetry": "A1g", "area_percent_of_strongest": 79, "kinetic_energy_and_motion": "Bi 55%, Te 45%"}, {"frequency_cm-1": 106, "symmetry": "Eg", "area_percent_of_strongest": 100, "kinetic_energy_and_motion": "Te 71%, Bi 29%"}, {"frequency_cm-1": 147, "symmetry": "A1g", "area_percent_of_strongest": 80, "kinetic_energy_and_motion": "Te 55%, Bi 45%"}], "optical_modes_by_where_symmetry_allows_them": {"Raman": "2A1g + 2Eg", "infrared": "2A2u + 2Eu"}, "mean_electronic_permittivity": 19.85}, "measured": ["Measured on Bi2Te3 (R-3m): electronic permittivity 50 (along c).", "Measured on Bi2Te3 (R-3m): electronic permittivity 85 (single crystal, in the basal plane, infrared optics).", "Measured on Bi2Te3 (R-3m): electronic permittivity 85 (in the basal plane)."], "ground_state": {"method": "r²SCAN+rVV10", "program": "dft", "energy_above_hull_meV_per_atom": 0, "magnetic_order": "none"}, "notes_on_the_results": {"notes": ["Its lines under 50 cm⁻¹ aren't counted among the strongest, in the shares or in the efficiencies. They lie close to the laser's own line, and their areas go nearly as the inverse square of an unsure frequency. As calculated, and in percent of the strongest line above 50 cm⁻¹, the area is 97 at 39 cm⁻¹.", "The line at 147 cm⁻¹ is 80% as strong as the strongest, so the calculation's error could make them change places.", "For the three strongest lines above 50 cm⁻¹, the sites with at least 15% of the kinetic energy are: Te2 (71%) and Bi (29%) in the Eg line at 106 cm⁻¹; Te2 (55%) and Bi (45%) in the A1g line at 147 cm⁻¹; Bi (55%) and Te2 (45%) in the A1g line at 63 cm⁻¹. An element's sites are numbered in the structure's order.", "With a least direct gap of only 0.86 eV in r²SCAN+rVV10, the Raman strengths are rough, and in our test a gap of 1.2 eV gave ZnO the wrong strongest line. They grow fast as a gap narrows, so any error in the gap shows in them, and a laser of 2.33 eV that is near the real gap, or above it, gives other strengths, by resonance.", "A separate calculation of its harmonic spectrum, by frozen waves, found no imaginary mode at its own wavevectors.", "The remaining notes are on the crystal's structure and ground state.", "The crystal's relaxation began in space group C2/m with 5 atoms in the primitive cell, and ended within 0.03 Å of the higher symmetry of space group P-3m1."]}, "run_times": {"this_property": ["r²SCAN+rVV10 finite-difference Γ-point phonons with their ground state (5 atoms, 120 k-points): 38 s on 16 vCPUs (Intel Xeon).", "r²SCAN DFPT permittivity and Born charges with their ground state (5 atoms, 120 k-points, 676-point k-mesh for the density and further k-points of its own for the field's response): 2.1 min on 16 vCPUs (AMD EPYC).", "r²SCAN DFPT Raman tensors and χ⁽²⁾ with their ground state (5 atoms, 108 k-points, 400-point k-mesh for the density and further k-points of its own for the field's response): 14 min on 16 vCPUs (Intel Xeon).", "Together these used 4.4 vCPU-hours."]}}